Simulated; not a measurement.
{"formula": "C11H9Cl2NO5", "space_group": "P-1", "property": "Bader charges", "method": {"name": "r²SCAN+rVV10, with Bader's analysis of the density", "program": "our DFT code", "known_error": "In our tests on over 100 crystals, our DFT code's and VASP's mean charges of an element differed by 0.01 e in the median, and by about 0.3 e at most, in perchlorates, where our DFT code's match a calculation with all the electrons."}, "notes": ["Sites are numbered by element in the order of the structure's list, and are given only where an element's atoms differ by 0.05 e or more.", "A Bader charge is not an oxidation state: in a salt it's usually smaller, and in an alloy it also counts how the atoms share the space.", "Our own script averages the atoms' charges, and gives any maximum of the density on a bond between two like atoms of a non-metal or metalloid to those atoms."], "caution": "The crystal's structure or ground state is in some doubt; see the notes after the results.", "values": {"mean_charges_e": {"C": 0.43, "H": 0.36, "O": -1.22, "N": -1.38, "Cl": -0.24}, "charges_of_unlike_sites_e": {"C1": 1.02, "C2": 0.48, "C3": 0.03, "C4": 0.93, "C5": 0.08, "C6": 0.7, "C7": 0.48, "C8": -0.03, "C9": 0.03, "C10": 0.02, "C11": 0.98, "H1": 0.17, "H2": 0.55, "H3": 0.14, "H4": 0.64, "H5": 0.14, "H6": 0.13, "H7": 0.68, "H8": 0.13, "H9": 0.64, "O1": -1.18, "O2": -1.21, "O3": -1.23, "O4": -1.26, "O5": -1.19}, "mean_basin_volumes_Å3": {"C": 8.8, "H": 3.9, "O": 16.4, "N": 13.0, "Cl": 27.9}}, "structure": {"cell": {"a": 6.638, "b": 9.375, "c": 9.602, "alpha": 90.39, "beta": 102.82, "gamma": 102.7}, "sites": [["C", "2i", 0.1997, 0.4422, 0.1845], ["C", "2i", 0.1984, 0.0516, 0.7717], ["C", "2i", 0.219, 0.942, 0.6829], ["C", "2i", 0.2154, 0.4384, 0.0265], ["C", "2i", 0.2276, 0.5828, 0.2555], ["C", "2i", 0.2602, 0.7091, 0.1854], ["C", "2i", 0.254, 0.2253, 0.5994], ["C", "2i", 0.2614, 0.977, 0.5503], ["C", "2i", 0.2697, 0.5719, 0.9646], ["C", "2i", 0.2793, 0.1199, 0.508], ["C", "2i", 0.3013, 0.709, 0.0371], ["H", "2i", 0.1707, 0.0355, 0.8781], ["H", "2i", 0.2018, 0.2662, 0.8013], ["H", "2i", 0.2025, 0.8318, 0.7185], ["H", "2i", 0.2375, 0.1644, 0.1508], ["H", "2i", 0.2623, 0.3382, 0.5737], ["H", "2i", 0.2784, 0.8928, 0.4789], ["H", "2i", 0.2868, 0.9238, 0.1862], ["H", "2i", 0.3107, 0.1499, 0.4049], ["H", "2i", 0.4275, 0.1227, 0.1008], ["O", "2i", 0.1641, 0.3254, 0.2415], ["O", "2i", 0.1817, 0.3145, 0.9662], ["O", "2i", 0.2698, 0.8353, 0.2475], ["O", "2i", 0.3107, 0.0855, 0.1469], ["O", "2i", 0.3624, 0.8308, 0.9914], ["N", "2i", 0.2157, 0.1884, 0.7275], ["Cl", "2i", 0.2076, 0.5896, 0.4316], ["Cl", "2i", 0.3112, 0.5702, 0.7926]], "relaxed_in": "r²SCAN+rVV10", "starting_structure": "a measured one from the Crystallography Open Database"}, "ground_state": {"method": "r²SCAN+rVV10", "program": "our DFT code", "energy_above_hull_meV_per_atom": 272, "magnetic_order": "none"}, "notes_on_the_results": {"notes": ["The remaining notes are on the crystal's structure and ground state.", "Its volume ends 7% smaller than in the measured structure from which it began. The calculation leaves out thermal and zero-point expansion.", "In our tests on crystals of molecules, so narrow a gap in r²SCAN+rVV10 was typically 25 to 40% narrower than HSE06's, which may itself be too narrow."]}, "run_times": {"this_property": ["Our DFT code, r²SCAN+rVV10 single point with Bader charges (56 atoms, 72 k-points): 32 s on 16 vCPUs (AMD EPYC)."]}}